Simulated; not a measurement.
{"formula": "Hf2NiN", "space_group": "Cmcm", "property": "orbital make-up of the electronic states", "method": {"name": "r²SCAN, with Löwdin's projections of the states", "program": "our DFT code", "known_error": "In our tests on 61 crystals, our DFT code and VASP agreed within 0.05 eV on a centre and 1 point on a share nine times in ten, but another choice of orbitals often changes a share by 10 to 60% of itself, and typically moves a centre by 0.1 eV, or by 0.3 for an early metal's d and 0.7 for a metal's p."}, "notes": ["Our DFT code projects the states on free atoms' orbitals, made orthogonal by Löwdin's method, and our own script averages over energy, so counts and shares are approximate.", "A shell's centre is the mean energy of the middle 80% of its filled states, over all its element's atoms, and its marks are the means around their 10% and 90% points. Its count includes its share of the bonds, so a formally empty shell has one too.", "What a shell has below the lowest energy that is counted, as in the 2s bands of N, O and F, is left out, so its count can be short.", "Energies are from the Fermi level, and states are counted down to −12 eV. A shell may have gaps between its marks, so its centre is a mean and needn't be a level. Weight in a distant band can pull a mark far out, and the centre too.", "Densities of states are of both spins, and are converged to about 5%, except beside narrow peaks and in dips. Those at the Fermi level are averaged over about 0.1 eV, so beside a steep edge they take in its tail.", "The rest of the states lies in shells that aren't named, such as most elements' outer s, or in no orbital, as between the atoms. Most metals' empty p shells aren't projected on, so their neighbours' counts and shares take in part of that weight.", "These states are calculated without spin–orbit coupling, which would split Hf 5d."], "structure": {"cell": {"a": 3.314, "b": 19.733, "c": 3.39}, "sites": [["Hf", "4c", 0, 0.0831, 0.25], ["Hf", "4c", 0, 0.3052, 0.25], ["Ni", "4c", 0, 0.4573, 0.25], ["N", "4c", 0, 0.1949, 0.25]], "relaxed_in": "r²SCAN", "starting_structure": "a calculated one from the Alexandria database"}, "values": {"filled_shells": {"Hf 5d": {"electrons_per_atom": 2.8, "centre_eV": -3.36, "lower_mark_eV": -6.3, "upper_mark_eV": -0.6}, "Ni 3d": {"electrons_per_atom": 8.8, "centre_eV": -2.71, "lower_mark_eV": -3.9, "upper_mark_eV": -1.3}, "N 2p": {"electrons_per_atom": 4.1, "centre_eV": -5.56, "lower_mark_eV": -7.1, "upper_mark_eV": -3.9}}, "states_at_the_fermi_level_per_eV_per_atom": 0.44, "mean_states_per_eV_per_atom_in_ranges_from_the_fermi_level": {"−1.5 to 0 eV": 0.45, "−0.3 to 0 eV": 0.36, "0 to 0.3 eV": 0.47, "0 to 1.5 eV": 0.56}, "shares_at_the_fermi_level_percent": {"Hf 5d": 63, "Ni 3d": 19, "N 2p": 6, "the rest": 13}, "states_at_the_fermi_level_per_eV_per_atom_of_its_element": {"Hf 5d": 0.55, "Ni 3d": 0.34, "N 2p": 0.098}}, "ground_state": {"method": "r²SCAN", "program": "our DFT code", "energy_above_hull_meV_per_atom": 74, "magnetic_order": "none"}, "notes_on_the_results": {"notes": ["Within 1.5 eV of the Fermi level the density of states, per eV and atom and averaged over about 0.1 eV, is highest (0.84) at +1.10 eV. Within 1.5 eV of the Fermi level it is lowest (0.34) at −0.20 eV."]}, "run_times": {"this_property": ["Our DFT code, r²SCAN single point with density of states (8 atoms, 11×11×11 k-mesh, 7,600-point k-mesh for the density of states): 89 s on 16 vCPUs (Intel Xeon)."]}}